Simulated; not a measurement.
{"formula": "Sc2Zn16Ga", "space_group": "R3m", "property": "relaxed structure and formation energy", "method": {"name": "r²SCAN", "program": "dft", "known_error": "On alloys and other crystals with few anions or none in our tests, it missed measured formation enthalpies by 0.05 eV per atom and volumes by 1.5% on average. Its competing phases and elements may have used any of our builds. Put on one zero, their energies agreed within 0.13 meV per atom in nine of ten, but about one magnetic run in fifty ended in another state."}, "notes": ["A learned potential took the relaxation's first steps, and DFT finished it. No distortion of lower symmetry was looked for, except any that an order of spins or orbitals brings, so the crystal may be unstable against one.", "The hull is built from a list of measured and predicted phases of these elements, in the same method. Most of those were relaxed by a learned potential and then loosely by DFT, which in a few left the potential's cell as it was.", "In our tests the cohesive energies of 22 transition metals missed by 0.4 eV per atom on average, and a compound carries its elements' errors in proportion.", "The states at the Fermi level are averaged over about 0.1 eV.", "A label such as Sc1 counts that element's sites, in the structure's order.", "The formation energy is relative to hcp Sc (ferromagnetic in r²SCAN, unlike the real metal; the moments lower that metal by about 40 meV per Sc atom), hcp Zn and α-Ga.", "Our list of phases has no other structure of this formula, so none was compared."], "structure": {"cell": {"a": 8.777, "c": 12.814}, "sites": [["Sc", "3a", 0, 0, 0], ["Sc", "3a", 0, 0, 0.3373], ["Zn", "3a", 0, 0, 0.5708], ["Zn", "9b", 0.1623, 0.8377, 0.1559], ["Zn", "9b", 0.1644, 0.8356, 0.5017], ["Zn", "9b", 0.174, 0.826, 0.8476], ["Zn", "18c", 0, 0.3074, 0.6682], ["Ga", "3a", 0, 0, 0.7706]], "relaxed_in": "r²SCAN", "before_relaxation": {"source": "a calculated one from the Alexandria database", "space_group": "R3m", "cell": {"a": 8.902, "c": 13.006}, "sites": [["Sc", "3a", 0, 0, 0], ["Sc", "3a", 0, 0, 0.3353], ["Zn", "3a", 0, 0, 0.5695], ["Zn", "9b", 0.1618, 0.8382, 0.1548], ["Zn", "9b", 0.1646, 0.8354, 0.5007], ["Zn", "9b", 0.175, 0.825, 0.8469], ["Zn", "18c", 0.0002, 0.3092, 0.6674], ["Ga", "3a", 0, 0, 0.7695]]}}, "values": {"formation_energy_eV_per_atom": -0.21, "energy_above_hull_meV_per_atom": 7, "cohesive_energy_eV_per_atom": 2.02, "band_gap_eV": 0.0, "states_at_fermi_level_per_eV_per_atom": 0.19, "unenhanced_sommerfeld_coefficient_mJ_per_K2_per_mol_of_atoms": 0.46, "density_g_per_cm3": 7.03, "volume_Å3_per_atom": 15.0, "magnetic_order": "none", "dimensions_of_bonding": 3, "is_polar": true, "nearest_neighbours_Å": {"Zn–Zn": 2.47, "Zn–Ga": 2.56, "Sc–Ga": 2.94, "Sc–Zn": 2.99}, "neighbours": {"Sc1": "1 Ga at 2.94 Å and 18 Zn at 3.05 to 3.35 Å", "Sc2": "19 Zn at 2.99 to 3.39 Å", "Zn1": "1 Ga at 2.56 Å, 12 Zn (3 at 2.65, 3 at 2.80 and 6 at 2.97 Å) and 1 Sc at 2.99 Å", "Zn2": "9 Zn at 2.47 to 2.80 Å and 3 Sc (1 at 3.18, 1 at 3.25 and 1 at 3.39 Å) [distorted icosahedron]", "Zn3": "9 Zn at 2.53 to 2.65 Å, 1 Ga at 2.70 Å and 2 Sc at 3.27 and 3.33 Å [icosahedron]", "Zn4": "8 Zn at 2.47 to 2.68 Å, 1 Ga at 2.82 Å and 3 Sc (1 at 3.14, 1 at 3.29 and 1 at 3.35 Å) [distorted icosahedron]", "Zn5": "9 Zn at 2.53 to 2.97 Å, 1 Ga at 3.00 Å and 2 Sc at 3.05 Å", "Ga": "13 Zn at 2.56 to 3.00 Å and 1 Sc at 2.94 Å"}, "lowest_mixture_of_other_formulas": [{"formula": "Sc2Zn17", "space_group": "R-3m", "share_of_atoms": 0.486, "formation_energy_eV_per_atom": -0.212, "structure_is_by_analogy": true}, {"formula": "ScZn12", "space_group": "I4/mmm", "share_of_atoms": 0.43, "formation_energy_eV_per_atom": -0.163, "structure_is_from": "the Materials Project"}, {"formula": "Sc2ZnGa5", "space_group": "Pbam", "share_of_atoms": 0.084, "formation_energy_eV_per_atom": -0.519, "structure_is_from": "Alexandria"}], "energy_above_that_mixture_meV_per_atom": 7}, "notes_on_the_results": {"notes": ["The relaxed crystal is itself among the listed phases, one from Alexandria.", "No lower state came from starting with parallel or opposed spins."]}, "run_times": {"relaxation_and_ground_state": ["The learned potential PET-MAD, first guess at the structure, which DFT may not use (19 atoms): 13 s on 4 vCPUs (Intel Xeon).", "r²SCAN single point, 3 runs (19 atoms): from 15 s (112 k-points, light settings) to 21 s (50 k-points, spin-polarised) on 4 vCPUs (AMD EPYC), summing to 53 s.", "r²SCAN single point, 9 runs: from 10 s (19 atoms, 112 k-points, spin-polarised, light settings) to 42 s (38 atoms, 56 k-points, spin-polarised, light settings) on 16 vCPUs (AMD EPYC), summing to 2.7 min.", "r²SCAN relaxation, 2 runs (19 atoms, 4 steps): 15 s (175 k-points) and 27 s (400 k-points) on 16 vCPUs (AMD EPYC).", "r²SCAN single point with band energies (19 atoms, 175 k-points, bands at 98 k-points): 21 s on 16 vCPUs (AMD EPYC).", "Together these used 64 vCPU-minutes."]}}